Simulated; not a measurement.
{"formula": "Sr2HfPd3Sb4", "space_group": "P-4m2", "property": "electric field gradients and quadrupole couplings", "method": {"name": "r²SCAN", "program": "our DFT code", "known_error": "In our tests on 74 crystals, 83 quadrupole couplings of various elements lay typically 10% from the measured ones, and within 25% four times in five, though small ones can be far off."}, "notes": ["The gradients are for atoms at rest. Vzz is the tensor's principal value of largest size. A coupling is the size of eQVzz/h, for the isotope's tabulated quadrupole moment Q (Stone, IAEA, INDC(NDS)-0833, 2021). A site's number counts its element's sites in the structure's order.", "Spin–orbit coupling is left out, which can move the gradients at and beside Hf and Sb. In our tests it moved some heavy elements' by next to nothing, and Bi's in Bi₂Se₃ by over half."], "caution": "Some of these results are doubtful; see the notes after them.", "structure": {"cell": {"a": 4.573, "c": 11.676}, "sites": [["Sr", "2g", 0, 0.5, 0.2657], ["Hf", "1a", 0, 0, 0], ["Pd", "1b", 0.5, 0.5, 0], ["Pd", "2g", 0, 0.5, 0.628], ["Sb", "1c", 0.5, 0.5, 0.5], ["Sb", "1d", 0, 0, 0.5], ["Sb", "2g", 0, 0.5, 0.8584]], "relaxed_in": "r²SCAN", "starting_structure": "a calculated one from the Alexandria database"}, "values": {"sites": {"Sr": {"Vzz_1e21_V_per_m2": 1.38, "asymmetry": 0.53, "isotope": "87Sr", "quadrupole_coupling_size_MHz": 10.2, "highest_NQR_line_MHz": 1.66}, "Hf": {"Vzz_1e21_V_per_m2": 4.57, "asymmetry": 0.0, "isotope": "177Hf", "quadrupole_coupling_size_MHz": 372, "highest_NQR_line_MHz": 79.7}, "Pd1": {"Vzz_1e21_V_per_m2": 2.72, "asymmetry": 0.0, "isotope": "105Pd", "quadrupole_coupling_size_MHz": 43.4, "highest_NQR_line_MHz": 13.0}, "Pd2": {"Vzz_1e21_V_per_m2": -2.36, "asymmetry": 0.06, "isotope": "105Pd", "quadrupole_coupling_size_MHz": 37.7, "highest_NQR_line_MHz": 11.3}, "Sb1": {"Vzz_1e21_V_per_m2": -22.0, "asymmetry": 0.0, "Vzz_axis": "along c", "isotope": "121Sb", "quadrupole_coupling_size_MHz": 288, "highest_NQR_line_MHz": 86.5}, "Sb2": {"Vzz_1e21_V_per_m2": -24.4, "asymmetry": 0.0, "Vzz_axis": "along c", "isotope": "121Sb", "quadrupole_coupling_size_MHz": 320, "highest_NQR_line_MHz": 96.1}, "Sb3": {"Vzz_1e21_V_per_m2": 14.6, "asymmetry": 0.84, "Vzz_axis": "at right angles to c", "isotope": "121Sb", "quadrupole_coupling_size_MHz": 192, "highest_NQR_line_MHz": 52.2}}}, "ground_state": {"method": "r²SCAN", "program": "our DFT code", "energy_above_hull_meV_per_atom": 68, "magnetic_order": "none"}, "notes_on_the_results": {"notes": ["By Löwdin's projections, Sb1's p orbital along the axis of Vzz holds 1.31 electrons, and the two across it 1.05 each on average; Sb2's p orbital along the axis of Vzz holds 1.31 electrons, and the two across it 1.03 each on average; Sb3's p orbital along the axis of Vzz holds 1.21 electrons, and the two across it 1.28 each on average. These counts move charge from anions to cations, so they compare only between sites with like neighbours, and to about 0.03 electron. In our tests such counts followed large changes of a gradient, but not always those of about 10%.", "The gradient at Pd1 and Pd2 is what is left of large parts that cancel. In our repeats of gradients over 0.3 × 10²¹ V/m² that passed our other checks, our DFT code's and VASP's sizes differed by over a quarter at 3 of 36 sites of Pd and 12 of 55 of Pt.", "At Sr, Hf, Pd1 and Pd2, a coarser mesh of k-points may change the gradient by up to a quarter, or by 0.04 × 10²¹ V/m² where it is small.", "Where the asymmetry is near 1, Vzz's sign and axis say little."]}, "run_times": {"this_property": ["Our DFT code, r²SCAN single point with electric field gradients, 2 runs (10 atoms): 24 s (768 k-points) and 37 s (1,620 k-points) on 16 vCPUs (AMD EPYC).", "Our DFT code, r²SCAN single point (10 atoms, 384 k-points): 58 s on 4 vCPUs (AMD EPYC).", "Together these used 20 vCPU-minutes."]}}